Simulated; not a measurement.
{"formula": "Cu2CdSnTe4", "space_group": "I-42m", "property": "point defect", "of": {"defect": "Mg on Cu's site"}, "method": {"name": "HSE06 supercell at one k-point, with the atoms held where r²SCAN+rVV10 left them after a search in PBEsol, and corrected for its size", "program": "VASP 6.6.1, with our DFT code for the band gap and the permittivities, and pydefect 0.10.1 for the correction", "known_error": "Twenty donors' levels were 0.13 eV from measured ones on average, but the eight deeper than 0.1 eV were 0.3 off and the worst 1.2."}, "notes": ["Charges from +1 to −1 were calculated, in a supercell of 48 atoms whose images lie 11.6 Å apart. There, at one mean-value k-point, away from Γ, VASP relaxed eight defect structures with PBEsol, and then, with r²SCAN+rVV10, the best at each charge that the defect held. A relaxation stops, often at its first step in the second functional, once it is predicted to gain under 4 meV more in the first or 8 meV in the second, and that gain is counted. One that runs out of steps may have up to 50 meV left. The size correction (after Kumagai and Oba) uses a static permittivity of 12.9 to 13.7 by axis, from our DFT code's perturbation theory with r²SCAN. That functional gives this crystal a direct gap of only 0.21 eV, so the permittivity is a rough one, from a coarse k-mesh that avoids the points of high symmetry.", "Only the nearest neighbours are listed, so longer bonds may be left out.", "A shallow level's depth isn't the hybrid's own, since the model takes its mass and permittivity from the study in r²SCAN.", "The remaining notes are on the crystal's structure and ground state.", "r²SCAN+rVV10 puts Cu's and Ag's filled d levels too high, so such a compound's gap is typically 0.6 to 1.1 eV too narrow, and can close.", "With spin–orbit coupling a gap in r²SCAN+rVV10 is usually too narrow, so it needn't be nearer the real one than the gap without."], "caution": "Some of these results are doubtful; see the notes after them.", "values": {"host_band_gap_eV": 0.71, "stable_charges": [1, 0], "transition_levels": [{"charges": "+1/0", "above_valence_band_eV": 0.69, "below_conduction_band_eV": 0.02, "kind": "shallow donor"}]}, "structure": {"cell": {"a": 6.218, "c": 12.299}, "sites": [["Cu", "4d", 0, 0.5, 0.25], ["Cd", "2a", 0, 0, 0], ["Sn", "2b", 0, 0, 0.5], ["Te", "8i", 0.2479, 0.2479, 0.358]], "relaxed_in": "r²SCAN+rVV10", "starting_structure": "a calculated one from the Materials Project"}, "ground_state": {"method": "r²SCAN+rVV10", "program": "our DFT code", "energy_above_hull_meV_per_atom": 12, "magnetic_order": "none"}, "notes_on_the_results": {"notes": ["VASP then ran HSE06 on two of the defect's structures and on the perfect cell, with the atoms held. Those are the states that were stable in r²SCAN or might become so, and the hybrid hasn't tested any other charge. The valence-band top is the perfect cell's highest level, moved by r²SCAN's step from its k-point to the true top, and the gap of 0.7 eV is HSE06's by our DFT code. Spin–orbit coupling is left out, and may narrow that gap by up to a few tenths of an eV.", "As the Fermi level rises through the gap, the defect's charge goes from +1 to 0. (+1/0) is shallow: no deeper state of its electron was found, and a hydrogen-like model with a calculated band mass of 0.21 free-electron masses binds it by roughly 0.016 eV. No negative state was found to be stable in the gap.", "Counting from the valence-band top, the study from r²SCAN+rVV10's energies, in the same gap, has (+1/0) shallow, about 0.016 eV from the conduction-band bottom by a hydrogen-like model.", "At a charge of +1, it has 4 Te at 2.76 Å, where Cu had 4 Te at 2.57 Å.", "In HSE06 some of the charge is in a band at a charge of 0, so that state is left out.", "At a charge of −1 the extra electrons spread widely from each of the search's usual starting structures that settled in PBEsol, whose conduction band lies too low. So four distorted starting structures were relaxed again at a k-point where that band lies 0.20 eV higher. None gave a settled structure with those electrons localised in the gap. A DX centre isn't ruled out.", "These further numbers aren't settled. A state at a charge of 0 isn't counted, since some of the charge is in a band. If it is counted, then by HSE06's own states, at +1 and 0, (+1/0) lies 0.39 eV inside the conduction band. The energy of so spread an electron depends on the cell. At its one k-point, the perfect crystal's lowest empty level lies 0.57 eV above the conduction-band bottom, and the electron gains up to 0.09 eV by exchange with itself."]}, "run_times": {"this_property": ["Our DFT code, r²SCAN single point, 2 runs (8 atoms): 9 s (36 k-points) and 13 s (144 k-points) on 4 vCPUs (AMD EPYC).", "Our DFT code, r²SCAN single point with band energies, 4 runs (8 atoms): from 9 s (5×5×5 k-mesh, bands at 3 k-points) to 23 s (5×5×5 k-mesh, bands at 61 k-points) on 4 vCPUs (AMD EPYC), summing to 54 s.", "Our DFT code, HSE06 single point with band energies, 2 runs (8 atoms, 75 k-points): 79 s (bands at 2 k-points) and 1.8 min (bands at 3 k-points) on 16 vCPUs (AMD EPYC).", "Our DFT code, HSE06 single point (8 atoms, 75 k-points): 40 s on 16 vCPUs (AMD EPYC).", "Our DFT code, r²SCAN DFPT permittivity and Born charges with their ground state (8 atoms, 32 k-points): 8.8 min on 4 vCPUs (AMD EPYC).", "Our DFT code, r²SCAN DFPT Γ-point phonons with their ground state (8 atoms, 32 k-points): 29 min on 4 vCPUs (AMD EPYC).", "pydefect, finite-size charge corrections, 8 runs: 2 to 3 s each on 4 vCPUs, summing to 17 s.", "Its runs, timed or not, include those on the perfect crystal, and the semilocal search for the defect's structures."]}}